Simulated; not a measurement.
{"formula": "ScTiAu4Al2", "space_group": "P4/mmm", "property": "relaxed structure and formation energy", "method": {"name": "r²SCAN", "program": "our DFT code", "known_error": "On alloys and other crystals with few anions or none in our tests, it missed measured formation enthalpies by 0.05 eV per atom and volumes by 1.5% on average. Its competing phases and elements may have used any of our builds. Put on one zero, their energies agreed within 0.13 meV per atom in nine of ten, but about one magnetic run in fifty ended in another state."}, "notes": ["A learned potential took the relaxation's first steps, and DFT finished it. No distortion of lower symmetry was looked for, except any that an order of spins or orbitals brings, so the crystal may be unstable against one.", "The values with spin–orbit coupling rest on a further run, with no atom moved. All the others leave it out. In our tests on six compounds, our DFT code and VASP differed by 0.01 eV per atom on average in the coupling's effect on the formation energy.", "The hull is built from a list of measured and predicted phases of these elements, in the same method. Most of those were relaxed by a learned potential and then loosely by DFT, which in a few left the potential's cell as it was.", "In our tests the cohesive energies of 22 transition metals missed by 0.4 eV per atom on average, and a compound carries its elements' errors in proportion.", "The states at the Fermi level are averaged over about 0.1 eV.", "A label such as Al1 counts that element's sites, in the structure's order.", "The formation energy is relative to hcp Sc (ferromagnetic in r²SCAN, unlike the real metal; the moments lower that metal by about 40 meV per Sc atom), ω-Ti (lower in r²SCAN than its usual form), fcc Au and fcc Al.", "Our list of phases has no other structure of this formula, so none was compared."], "values": {"formation_energy_eV_per_atom": -0.608, "energy_above_hull_meV_per_atom": 41, "cohesive_energy_eV_per_atom": 4.31, "band_gap_eV": 0.0, "states_at_fermi_level_per_eV_per_atom": 0.31, "unenhanced_sommerfeld_coefficient_mJ_per_K2_per_mol_of_atoms": 0.72, "density_g_per_cm3": 11.41, "volume_Å3_per_atom": 17.0, "magnetic_order": "none", "formation_energy_with_spin_orbit_eV_per_atom": -0.633, "band_gap_with_spin_orbit_eV": 0.0, "states_at_fermi_level_with_spin_orbit_per_eV_per_atom": 0.31, "dimensions_of_bonding": 3, "is_polar": false, "nearest_neighbours_Å": {"Au–Al": 2.77, "Ti–Au": 2.77, "Sc–Au": 2.84}, "neighbours": {"Sc": "8 Au at 2.84 Å and 6 Al (4 at 3.23 and 2 at 3.26 Å)", "Ti": "8 Au at 2.77 Å and 6 Al (4 at 3.23 and 2 at 3.26 Å)", "Au": "2 Ti at 2.77 Å, 4 Al (2 at 2.77 and 2 at 2.84 Å), 2 Sc at 2.84 Å and 5 Au (1 at 3.13 and 4 at 3.23 Å)", "Al1": "8 Au at 2.77 Å, 4 Ti at 3.23 Å and 2 Sc at 3.26 Å", "Al2": "8 Au at 2.84 Å, 4 Sc at 3.23 Å and 2 Ti at 3.26 Å"}, "lowest_mixture_of_other_formulas": [{"formula": "ScAu2", "space_group": "I4/mmm", "share_of_atoms": 0.375, "formation_energy_eV_per_atom": -0.874, "structure_is_from": "the Materials Project"}, {"formula": "AuAl2", "space_group": "Fm-3m", "share_of_atoms": 0.25, "formation_energy_eV_per_atom": -0.483, "structure_is_from": "the Materials Project"}, {"formula": "TiAuAl", "space_group": "P6_3/mmc", "share_of_atoms": 0.25, "formation_energy_eV_per_atom": -0.555, "structure_is_from": "the Materials Project"}, {"formula": "TiAu2", "space_group": "Cmcm", "share_of_atoms": 0.125, "formation_energy_eV_per_atom": -0.489, "structure_is_from": "our own calculations"}], "energy_above_that_mixture_meV_per_atom": 41}, "structure": {"cell": {"a": 4.57, "c": 6.512}, "sites": [["Sc", "1a", 0, 0, 0], ["Ti", "1d", 0.5, 0.5, 0.5], ["Au", "4i", 0, 0.5, 0.2595], ["Al", "1b", 0, 0, 0.5], ["Al", "1c", 0.5, 0.5, 0]], "relaxed_in": "r²SCAN", "before_relaxation": {"source": "a calculated one from the Open Quantum Materials Database", "space_group": "P4/mmm", "cell": {"a": 4.598, "c": 6.536}, "sites": [["Sc", "1a", 0, 0, 0], ["Ti", "1d", 0.5, 0.5, 0.5], ["Au", "4i", 0, 0.5, 0.2585], ["Al", "1b", 0, 0, 0.5], ["Al", "1c", 0.5, 0.5, 0]]}}, "notes_on_the_results": {"notes": ["No lower state came from starting with parallel or opposed spins."]}, "run_times": {"relaxation_and_ground_state": ["The learned potential PET-MAD, first guess at the structure, which DFT may not use (8 atoms): 10 s on 4 vCPUs (Intel Xeon).", "Our DFT code, r²SCAN single point, 9 runs: from 7 s (8 atoms, 256 k-points, light settings) to 25 s (16 atoms, 128 k-points, spin-polarised, light settings) on 4 vCPUs (AMD EPYC), summing to 2.1 min.", "Our DFT code, r²SCAN single point (16 atoms, 128 k-points, spin-polarised, light settings): 8 s on 16 vCPUs (AMD EPYC).", "Our DFT code, r²SCAN relaxation (8 atoms, 256 k-points, 4 steps): 14 s on 4 vCPUs (AMD EPYC).", "Our DFT code, r²SCAN relaxation (8 atoms, 640 k-points, 4 steps): 12 s on 16 vCPUs (AMD EPYC).", "Our DFT code, r²SCAN single point with band energies (8 atoms, 360 k-points, bands at 157 k-points): 15 s on 4 vCPUs (AMD EPYC).", "Our DFT code, r²SCAN single point with density of states (8 atoms, 245 k-points, 1,960-point k-mesh for the density of states): 14 s on 4 vCPUs (AMD EPYC).", "Our DFT code, r²SCAN+SOC single point with density of states (8 atoms, 245 k-points, 1,960-point k-mesh for the density of states): 24 s on 16 vCPUs (AMD EPYC).", "Together these used 24 vCPU-minutes."]}}